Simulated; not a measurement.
{"formula": "Cu2BeSiS4", "space_group": "I-42m", "property": "surface energy and band edges", "of": {"face": "(0 0 1)", "termination": "half a plane of Cu, with 2 S at 1.42 Å beneath it as cut"}, "method": {"name": "r²SCAN on a slab, with HSE06 for the band edges that are marked so", "program": "dft", "known_error": "In our tests on ten faces, ionisation energies were on average 0.4 eV off in HSE06 and 0.8 in r²SCAN, and up to 1.1 and 1.7 too low (MgO), and seven faces' affinities 0.3 and 0.4 eV off on average, and up to 0.9 and 1.2; the surface energy is untested."}, "notes": ["The band edges are the crystal's own, and leave out the face's states in the gap.", "The cut leaves half of one plane on each side, and a face that ends in a whole plane can have very different values.", "The cut breaks 16.0 Cu–S (2.27 Å) bonds per nm², for the two new faces together.", "The slab is bare and stoichiometric. A learned potential (PET-OMat) chose its cut and starting positions, from which r²SCAN relaxed it, with its middle held. A reconstruction may have been missed.", "The remaining notes are on the crystal's structure and ground state.", "r²SCAN puts Cu's and Ag's filled d levels too high, so such a compound's gap is typically 0.6 to 1.1 eV too narrow, and can close."], "caution": "The crystal's structure or ground state is in some doubt; see the notes after the results.", "values": {"surface_energy_J_per_m2": 0.69, "ionisation_energy_eV": 4.46, "electron_affinity_eV": 2.6, "ionisation_energy_hse06_eV": 5.0, "electron_affinity_hse06_eV": 2.29, "gap_at_face_eV": 1.75, "empty_surface_states_below_conduction_bottom_eV": 0.1, "tensile_surface_stress_averaged_over_directions_N_per_m": -0.7, "outer_atoms_move_out_from_slab_middle_A": {"Cu": -0.87}}, "structure": {"cell": {"a": 5.005, "c": 10.596}, "sites": [["Cu", "4d", 0, 0.5, 0.25], ["Be", "2a", 0, 0, 0], ["Si", "2b", 0, 0, 0.5], ["S", "8i", 0.2493, 0.2493, 0.1158]], "relaxed_in": "r²SCAN", "starting_structure": "a calculated one, made by putting other elements into a structure from the Materials Project or the Crystallography Open Database and relaxing it with the learned potential PET-OMat", "slab": {"atoms": 32, "thickness_A": 21.2, "surface_cell": {"a": 5.01, "b": 5.01, "gamma": 90.0}}}, "ground_state": {"method": "r²SCAN", "program": "dft", "energy_above_hull_meV_per_atom": 35, "magnetic_order": "none"}, "notes_on_the_results": {"notes": ["The remaining notes are on the crystal's structure and ground state.", "The crystal lies 35 meV per atom above another structure of this formula, one from our own calculations in space group I-4."]}, "run_times": {"this_property": ["The learned potential PET-OMat, first guess at the structure, which DFT may not use (8 atoms): 8 s on 4 vCPUs (Intel Xeon).", "The learned potential PET-OMat, screening and relaxations of candidate slabs, 3 runs (at most 128 atoms): from 41 s (1 face) to 4.9 min (13 faces) on 16 vCPUs (AMD EPYC), summing to 6.9 min.", "r²SCAN relaxation in a fixed cell, 6 runs (cell with vacuum): from 21 s (24 atoms, 16 k-points, 5 steps) to 90 s (72 atoms, 10 k-points, 6 steps) on 16 vCPUs (AMD EPYC), summing to 4.8 min.", "r²SCAN single point, 7 runs (cell with vacuum): from 17 s (48 atoms, 4 k-points) to 70 s (80 atoms, 12 k-points) on 16 vCPUs (AMD EPYC), summing to 5.0 min.", "r²SCAN single point, 6 runs: from 4 s (8 atoms, 80 k-points) to 19 s (32 atoms, 16 k-points, cell with vacuum) on 4 vCPUs (AMD EPYC), summing to 67 s.", "r²SCAN single point with band energies, 3 runs (cell with vacuum): from 29 s (32 atoms, 16 k-points, bands at 28 k-points) to 2.8 min (72 atoms, 12 k-points, bands at 18 k-points) on 16 vCPUs (AMD EPYC), summing to 5.7 min.", "r²SCAN single point with band energies (8 atoms, 75 k-points, bands at 1 k-point): 3 s on 4 vCPUs (AMD EPYC).", "HSE06 single point with band energies (8 atoms, 75 k-points, bands at 4 k-points): 16 s on 16 vCPUs (AMD EPYC).", "HSE06 single point, 3 runs (cell with vacuum): from 2.4 min (24 atoms, 9 k-points) to 3.2 h (48 atoms, 8 k-points) on 16 vCPUs (AMD EPYC), summing to 3.5 h.", "Together these used 62 vCPU-hours.", "These runs were for 3 cuts of its faces together."]}}